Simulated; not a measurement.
{"formula": "Ag2V3PoS6", "space_group": "P-62m", "property": "effective masses", "method": {"name": "r²SCAN without spin–orbit coupling or phonons, as the bare bands' conductivity masses, averaged over each edge's carriers at 300 K", "program": "The DFT code and BoltzTraP2 26.3.1", "known_error": "We have no test on magnets, whose masses depend strongly on the functional."}, "notes": ["A carrier's mass is the harmonic mean over directions.", "The distance to the next band is the least at one k-point, among the states within 0.1 eV of the edge.", "The masses are averaged over magnetic domains.", "Spin–orbit coupling on its heavy atoms can change the masses markedly.", "The moments are held in their order, which a real crystal may have lost at 300 K. Another order, even of nearly the same energy, can halve or double a heavy mass.", "The remaining notes are on the crystal's structure and ground state.", "Nearly all the compounds of Po from which the hull is built are copies of like elements' compounds, so a missing competing phase is likelier than usual.", "Without spin–orbit coupling, the gap in r²SCAN of a compound of Pb, Bi or Po can be far wider than the real one, as it is in PbTe and Bi₂Te₃.", "r²SCAN can choose the wrong magnetic order, or give one to a crystal that really has none."], "caution": "Some of these results are doubtful; see the notes after them.", "values": {"electron_mass_mₑ": 1.1, "electron_masses_by_direction_mₑ": {"in the ab plane": 6.2, "along c": 0.42}, "electron_density_of_states_mass_mₑ": 2.6, "effective_density_of_conduction_states_at_300_K_per_cm3": 1e+20, "distance_to_the_next_conduction_band_of_its_spin_eV": 0.36, "hole_mass_mₑ": 1.1, "hole_masses_by_direction_mₑ": {"in the ab plane": 0.84, "along c": 2.1}, "hole_density_of_states_mass_mₑ": 2.1, "effective_density_of_valence_states_at_300_K_per_cm3": 7.6e+19, "distance_to_the_next_valence_band_of_its_spin_eV": 0.07}, "structure": {"cell": {"a": 5.603, "c": 8.131}, "sites": [["Ag", "2c", "1/3", "2/3", 0], ["V", "3g", 0.3442, 0, 0.5], ["Po", "1a", 0, 0, 0], ["S", "2e", 0, 0, 0.332], ["S", "4h", "1/3", "2/3", 0.3186]], "relaxed_in": "r²SCAN", "starting_structure": "a calculated one, made by putting other elements into a structure from the Materials Project or the Crystallography Open Database, with its cell estimated from like compounds, by learned potentials and a fit to DFT's volumes"}, "ground_state": {"method": "r²SCAN", "program": "dft", "energy_above_hull_meV_per_atom": 0, "magnetic_order": "antiferromagnetic"}, "notes_on_the_results": {"notes": ["The gap of these bands, 0.14 eV, is well under HSE06's, 0.71, but HSE06 can overstate the gaps of such compounds, so either may be the nearer.", "The real crystal may be a metal, without these band edges.", "The magnetic cell is twice as large as the crystal's primitive cell. That folds the bands, so the next band can be the same one, brought from another wavevector.", "The remaining notes are on the crystal's structure and ground state.", "In its magnetic order, a distortion shifts atoms by up to 0.02 Å, which is averaged out in the structure that is given.", "The ground state's band edges weren't searched for again with spin–orbit coupling, so its gap with that may be too wide."]}, "run_times": {"this_property": ["r²SCAN single point with band energies, 7 runs (24 atoms, 90 k-points, spin-polarised): from 2.9 min (bands at 1 k-point) to 14 min (bands at 256 k-points) on 16 vCPUs (Intel Xeon), summing to 63 min.", "BoltzTraP2, band interpolation and Boltzmann transport (24 atoms, 10 bands, 676 irreducible k-points): 19 s on 4 vCPUs (AMD EPYC).", "Together these used 17 vCPU-hours."]}}